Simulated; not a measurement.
{"fragment": "CH3CC", "formula": "C3H3", "face": "CsCl-type RuSi(110)", "about": "Part of a network of reactions for the thermal atomic layer deposition of RuSi on itself. The slab was cut from the crystal at rev-vdW-DF2's lattice (a = 2.931 Å), and is 6.3 Å thick, with its lowest 50% of atoms held and Ru and Si outermost. In rev-vdW-DF2 it had the lowest surface energy of 8 endings of 5 low-index faces that aren't polar, each in its smallest cell, at chemical potentials midway between those of the film's equilibria with its two neighbouring solids. In rev-vdW-DF2's tests of this slab with Cl, CO and an adatom, a finer k-mesh than the energies' moved an energy of adsorption by up to 0.03 eV (1.5%), a wider cell (where the site was the same) by 0.02 eV (1.1%), and more held layers by 0.04 eV (2.2%), where the percentages are of those energies' mean size. The film is taken to be this form of the crystal, though it may grow in another, or be amorphous.", "method": "Plane-wave PAW DFT. rev-vdW-DF2 made the structures and vibrations, from starts that learned potentials proposed, and r²SCAN+rVV10, optB88-vdW and RPBE are single points on those structures. optB88-vdW is close kin to rev-vdW-DF2, so their agreement shows little, and RPBE has no dispersion, so it binds large fragments too weakly. A star marks what is adsorbed. Each fragment is alone in its cell on a clean face, where a film that grows is crowded and rough. Energies are electronic, with no zero-point energy unless they say so. The slab is Ru32Si32, with its lowest 32 atoms held, in a cell of 0.97 nm² by 25 Å, with a dipole correction. Its k-mesh is 2×2 shifted for structures and 3×3 for energies, which are extrapolated from a Gaussian smearing of 0.2 eV. Each energy had a search for lower electronic states. rev-vdW-DF2's also tested for a magnet, and the other methods have spin only where it found one. Free molecules and solids were relaxed in rev-vdW-DF2 too, in cells and meshes of their own, and each method has one cutoff for them and the slab. Atoms count as bonded within 1.22 times the sum of their covalent radii plus 0.1 Å, and hollows of different stacking aren't told apart. Wavenumbers are with the slab held still, so by the reduced mass the stretch of a bond to one of its atoms is too low, by up to about half where that atom is much the lighter.", "search": "The learned potential PET-MAD relaxed 112 starts, which were made by docking it at random sites. It then tried 64 changes to the lowest. Another learned potential relaxed 144 more starts. DFT relaxed 2 of the proposed structures.", "known_errors": ["Against 9 binding energies of H, O and small molecules on Ru, Rh and Ir, derived from measurements, the mean absolute error was 0.33 eV (29% of the mean size) in rev-vdW-DF2, 0.49 (43%) in r²SCAN+rVV10, 0.33 (29%) in optB88-vdW and 0.29 (25%) in RPBE. In rev-vdW-DF2, all of them were too strong. RPBE's error is mostly that of NH₃ and two alkanes, which it binds too weakly or not at all. In rev-vdW-DF2, 7 differences between them of over 0.2 eV (0.61 on average) were 25% off, and 100% had the right sign. So rev-vdW-DF2 missed our pass mark (0.2 eV and 25%, with differences under 50% off and 85% right in sign). Trends between faces are barely tested. No measured case had a halogen, a precursor or a large ligand, or was on Mo or a compound.", "A random 75 early fragments were searched again, about three times as hard and from another seed. In rev-vdW-DF2 that found a state over 0.1 eV lower (3% of a mean formation energy) in 6 of them, by at most 0.8 eV. The larger ones among them had had about 50 to 65 starts on PET-MAD, where later ones have 112."], "formation_energy_eV": {"reaction": "3 CH4(g) → CH3CC* + 4.5 H2(g)", "rev-vdW-DF2": 3.54, "r²SCAN+rVV10": 3.91, "optB88-vdW": 3.59, "RPBE": 4.54, "range": "1.00 eV, 26% of their mean size (0.37 eV without RPBE)", "signs": "agree"}, "in_rev-vdW-DF2": {"bonded": "C to 2 Ru and 1 Si; C to 2 Ru", "bonds_to_the_slab_Å": {"C1–Si(s)": [1.8], "C1–Ru(s)": [2.19, 2.19], "C2–Ru(s)": [2.28, 2.28]}, "own_bonds_Å": {"C1–C2": 1.32, "C2–C3": 1.48, "C3–H4": 1.1, "C3–H5": 1.1, "C3–H6": 1.1}, "bader_charge_e": -1.05, "bader_charges_e": {"C1": -1.0, "C2": -0.24, "C3": 0.07, "H4": 0.04, "H5": 0.04, "H6": 0.03}, "work_function_eV": {"clean": 5.14, "with_it": 4.61}, "d_band_centre_of_the_bonded_atoms_when_clean_eV": -1.33, "largest_move_of_a_slab_atom_Å": 0.31, "wavenumbers_cm-1": "70 141 166 222 292 337 373 502 966 969 1036 1348 1411 1421 1668 2930 2992 3008", "poses_and_their_eV_above_it_on_the_structures_mesh": [["C to 2 Ru and 1 Si; C to 2 Ru", 0.0], ["C to 2 Ru; C to 1 Ru", 0.57]], "structure_Å": "C1 0.00 0.00 1.18; C2 0.99 -0.69 1.72; C3 1.55 -1.08 3.03; H4 0.79 -1.64 3.60; H5 1.83 -0.18 3.59; H6 2.44 -1.72 2.93; Si(s) -1.13 0.80 0.02; Ru(s) 0.11 -1.79 -0.08; Ru(s) 1.73 0.49 -0.08"}, "run_times": ["a search for a fragment's poses with the learned potential PET-MAD (70 atoms): 474 s on 16 vCPUs (AMD EPYC).", "relaxations with a learned potential, and not DFT (70 atoms): 27 s on one shared H100.", "rev-vdW-DF2 relaxation of a slab, 3 runs (64 to 70 atoms): 22 to 154 s each on 16 vCPUs (AMD EPYC).", "rev-vdW-DF2 single point on a slab, with a search for lower electronic states, 3 runs (64 to 70 atoms): 13 to 271 s each on 16 vCPUs (AMD EPYC).", "r²SCAN+rVV10 single point on a slab, with a search for lower electronic states, 2 runs (64 to 70 atoms): 79 to 124 s each on 16 vCPUs (AMD EPYC).", "optB88-vdW single point on a slab, with a search for lower electronic states, 2 runs (64 to 70 atoms): 22 to 59 s each on 16 vCPUs (AMD EPYC).", "RPBE single point on a slab, with a search for lower electronic states, 2 runs (64 to 70 atoms): 19 to 47 s each on 16 vCPUs (AMD EPYC).", "rev-vdW-DF2 force constants of an adsorbate by finite differences in the DFT code (70 atoms): 355 s on 16 vCPUs (AMD EPYC)."]}